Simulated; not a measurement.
{"step": "CHCCHCHCHC* → CHCHCHC* + CHC*", "face": "NiSi(010)", "about": "Part of a network of reactions for the thermal atomic layer deposition of NiSi on itself. The slab was cut from the crystal at rev-vdW-DF2's lattice (a = 5.156, b = 3.364, c = 5.600 Å), and is 6.7 Å thick, with its lowest 40% of atoms held and Ni and Si outermost. In rev-vdW-DF2 its surface energy is 16% above that of the lowest face that was tried, (111), at chemical potentials midway between those of the film's equilibria with its two neighbouring solids. In rev-vdW-DF2's tests of this slab with Cl, CO and an adatom, a finer k-mesh than the energies' moved an energy of adsorption by up to 0.01 eV (0.9%), a wider cell (where the site was the same) by 0.05 eV (3.9%), and more held layers by 0.03 eV (2.3%), where the percentages are of those energies' mean size. Large adsorbates in the wide cell also shift the top atoms sideways, by up to 0.5 Å, which those tests don't cover. ", "method": "Plane-wave PAW DFT in our DFT code. rev-vdW-DF2 made the structures and vibrations, from starts that learned potentials proposed, and r²SCAN+rVV10, optB88-vdW and RPBE are single points on those structures. optB88-vdW is close kin to rev-vdW-DF2, so their agreement shows little, and RPBE has no dispersion, so it binds large fragments too weakly. A star marks what is adsorbed. Each fragment is alone in its cell on a clean face, where a film that grows is crowded and rough. Energies are electronic, with no zero-point energy unless they say so. The slab is Ni40Si40, with its lowest 32 atoms held, in a cell of 1.16 nm² by 25 Å, with a dipole correction. Its k-mesh is 2×2 shifted for structures and 3×3 shifted for energies, which are extrapolated from a Gaussian smearing of 0.2 eV. Each energy had a search for lower electronic states. rev-vdW-DF2's also tested for a magnet, and the other methods have spin only where it found one. Wavenumbers are with the slab held still, so by the reduced mass the stretch of a bond to one of its atoms is too low, by up to about half where that atom is much the lighter. Reactants and products are each at their lowest found, and apart, from runs that aren't among those timed here. Atoms count as bonded within 1.22 times the sum of their covalent radii plus 0.1 Å, and hollows of different stacking aren't told apart.", "search": "The learned potential PET-MAD began 18 scans and 40 guesses with the bonds half made, and refined the lowest, which it also tried at 24 other places. Another learned potential climbed from 32 copies of the lowest tops. DFT tried 4 of the lowest paths, and a lower one may exist. Moves between sites and conformers are taken to be faster than the step. One calculator jumped between all these structures, which is the likely cause of any warning on its trajectory's energy.", "known_errors": ["Against 15 barriers of small molecules on Ru, Rh, Ir and NiAl, derived from measurements (three are those of functionals that match molecular beams, one of them RPBE), the mean absolute error was 0.41 eV (46% of the mean size) in rev-vdW-DF2, 0.50 (55%) in r²SCAN+rVV10, 0.35 (39%) in optB88-vdW and 0.16 (18%) in RPBE. On average rev-vdW-DF2 put the 7 from the gas 0.56 eV (77%) too low, the 5 splittings on the surface 0.29 eV (31%) too low and the 3 recombinations 0.28 eV (22%) too high. In rev-vdW-DF2, 29 differences between them of over 0.2 eV (0.87 on average) were 58% off, and 86% had the right sign. So rev-vdW-DF2 missed our pass mark (0.2 eV and 25%, with differences under 50% off and 85% right in sign). RPBE met it. Trends between faces are barely tested. No measured case had a halogen, a precursor or a large ligand, or was on Mo or a silicide.", "A random 162 steps were searched again on PET-MAD alone, about three times as hard and from another seed. In rev-vdW-DF2 its top was over 0.1 eV lower (about 14% of a typical barrier) in 24, and that much higher in 11. Only 10 of the lower ones were converged saddles that lead to the products, and those were at most 0.5 eV lower.", "As a test of the program alone, VASP made r²SCAN+rVV10 single points on the same structures for 1099 steps of smaller fragments without spin. Its barriers differed from our DFT code's by a mean 0.004 eV (0.6% of their mean size), and by at most 0.03."], "outcome": "The top is a saddle that was converged on DFT's forces, with a negative curvature along its mode. DFT relaxations from its two sides gave the structures before and after it. Those could stop at 0.05 eV/Å, so either may be a shelf and no true minimum.", "top_above_the_reactants_eV": {"rev-vdW-DF2": 2.12, "r²SCAN+rVV10": 2.2, "optB88-vdW": 1.98, "RPBE": 1.89, "range": "0.31 eV, 15% of their mean size (0.22 eV without RPBE)"}, "reaction_energy_eV": {"rev-vdW-DF2": 0.63, "r²SCAN+rVV10": 0.56, "optB88-vdW": 0.62, "RPBE": 0.62, "range": "0.07 eV, 12% of their mean size (0.07 eV without RPBE)", "signs": "agree"}, "rates": {"about": "By transition-state theory, at kT/h over the highest in free energy of the top and the two sides, with no tunnelling, diffusion or count of equivalent paths. Where two fragments meet, a constant is per site, and is to be multiplied by both coverages. The adsorbate's atoms vibrate harmonically on a rigid slab, with imaginary modes and those under 50 cm⁻¹ raised to that, which understates the entropy of what is loosely bound.", "°C": [200, 300, 400], "forward": {"rev-vdW-DF2_zero_point_change_to_the_top_eV": -0.09, "rev-vdW-DF2_prefactor_over_the_top_at_300_°C_per_s": "1.7e+13", "log10_rate_constant_per_s": {"rev-vdW-DF2": [-8.5, -4.7, -2.0], "r²SCAN+rVV10": [-9.3, -5.3, -2.5], "optB88-vdW": [-7.0, -3.4, -0.9], "RPBE": [-6.1, -2.7, -0.3], "range": [3.2, 2.6, 2.2], "range_without_RPBE": [2.3, 1.9, 1.6]}}, "backward": {"rev-vdW-DF2_zero_point_change_to_the_top_eV": -0.01, "rev-vdW-DF2_prefactor_over_the_top_at_300_°C_per_s": "1.1e+13", "log10_rate_constant_per_s": {"rev-vdW-DF2": [-2.7, 0.1, 2.1], "r²SCAN+rVV10": [-4.3, -1.2, 0.9], "optB88-vdW": [-1.3, 1.3, 3.0], "RPBE": [-0.4, 2.0, 3.7], "range": [3.9, 3.2, 2.8], "range_without_RPBE": [3.0, 2.5, 2.1]}}}, "in_rev-vdW-DF2": {"apart": {"CHCCHCHCHC*": "C to 2 Si; C to 1 Ni (×3); C to 1 Ni and 1 Si (×2)", "CHC*": "C to 1 Ni and 2 Si; C to 1 Ni and 1 Si", "CHCHCHC*": "C to 2 Si; C to 1 Ni (×2); C to 1 Ni and 1 Si"}, "along_the_path": {"before": {"eV_against_the_top_on_the_structures_mesh": -0.99, "parting_C6–C8_Å": 1.5, "bonded": "C to 1 Ni and 2 Si; C to 1 Si; C to 1 Ni and 1 Si; C to 2 Ni and 1 Si"}, "top": {"eV_against_the_top_on_the_structures_mesh": 0.0, "parting_C6–C8_Å": 2.22, "bonded": "C to 1 Ni and 2 Si (×2); C to 1 Si; C to 1 Ni and 1 Si"}, "after": {"eV_against_the_top_on_the_structures_mesh": -0.26, "parting_C6–C8_Å": 2.96, "bonded": "C to 1 Ni and 2 Si (×2); C to 1 Si; C to 1 Ni and 1 Si"}}, "at_the_top": {"bonds_to_the_slab_Å": {"C1–Si(s)": [1.87, 1.95], "C1–Ni(s)": [2.21], "C6–Si(s)": [1.87], "C8–Si(s)": [1.9, 2.09], "C8–Ni(s)": [2.07], "C9–Si(s)": [1.98], "C9–Ni(s)": [2.17]}, "own_bonds_Å": {"C1–C2": 1.43, "C2–C4": 1.41, "C4–C6": 1.4, "C8–C9": 1.44}, "bader_charge_e": -3.76, "bader_charges_e": {"C1": -1.42, "C2": -0.04, "C4": -0.02, "C6": -0.64, "C8": -1.12, "C9": -0.69}, "work_function_eV": {"clean": 5.01, "with_it": 4.5}, "d_band_centre_of_the_bonded_atoms_when_clean_eV": -1.77, "largest_move_of_a_slab_atom_Å": 1.04, "wavenumbers_cm-1": "169i 148 212 258 310 336 346 372 497 510 522 613 697 720 731 823 863 901 1029 1066 1078 1096 1143 1211 1374 1398 3009 3031 3069 3104", "structure_Å": "C1 0.00 0.00 1.05; C2 -0.67 0.31 2.27; H3 -1.56 -0.24 2.59; C4 -0.10 1.28 3.11; H5 -0.59 1.58 4.04; C6 1.14 1.79 2.70; H7 1.70 2.48 3.32; C8 1.06 3.12 0.93; C9 1.83 4.31 1.22; H10 2.39 4.39 2.16; Si(s) 1.60 1.11 1.03; Si(s) -0.45 -1.50 0.02; Ni(s) -1.90 0.28 -0.05; Si(s) -0.49 3.59 -0.07; Ni(s) 2.89 2.87 -0.01; Si(s) 1.61 5.95 0.14"}}, "notes_on_the_results": {"doubts": ["CHCCHCHCHC* moves an atom of the slab by 1.09 Å, so it doesn't simply lie on the face as that was cut.", "CHCHCHC* moves an atom of the slab by 1.03 Å, so it doesn't simply lie on the face as that was cut.", "The top moves an atom of the slab by 1.04 Å, so it doesn't simply lie on the face as that was cut."]}, "run_times": ["a search for a fragment's poses with the learned potential PET-MAD (90 atoms): 1,490 s on 16 vCPUs (Intel Xeon).", "a search for a step's saddles with the learned potential PET-MAD (90 atoms): 1,155 s on 16 vCPUs (AMD EPYC).", "rev-vdW-DF2 search for a saddle and its ends in our DFT code, with the learned potential PET-MAD choosing the steps, 2 runs (90 atoms): 418 to 1,040 s each on 16 vCPUs (AMD EPYC, Intel Xeon).", "rev-vdW-DF2 relaxation of a slab in our DFT code (80 atoms): 40 s on 16 vCPUs (Intel Xeon).", "rev-vdW-DF2 single point on a slab in our DFT code, with a search for lower electronic states, 3 runs (80 to 90 atoms): 38 to 545 s each on 16 vCPUs (Intel Xeon).", "r²SCAN+rVV10 single point on a slab in our DFT code, with a search for lower electronic states, 2 runs (80 to 90 atoms): 169 to 477 s each on 16 vCPUs (Intel Xeon).", "optB88-vdW single point on a slab in our DFT code, with a search for lower electronic states, 2 runs (80 to 90 atoms): 35 to 63 s each on 16 vCPUs (AMD EPYC, Intel Xeon).", "RPBE single point on a slab in our DFT code, with a search for lower electronic states, 2 runs (80 to 90 atoms): 28 to 53 s each on 16 vCPUs (AMD EPYC, Intel Xeon).", "searches for saddles and their ends with a learned potential, and not DFT (90 atoms): 24 s on one shared H100.", "rev-vdW-DF2 force constants of an adsorbate by finite differences in our DFT code, 2 runs (90 atoms): 473 to 525 s each on 16 vCPUs (AMD EPYC)."]}